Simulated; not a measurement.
{"formula": "V6O13", "space_group": "C2/m", "property": "the elastic constants, and the bulk, shear and Young's moduli", "method": {"name": "small strains, starting from the crystal as relaxed in vdW-DF-cx", "program": "VASP 6.6.1", "run_in": "vdW-DF-cx", "as_run": ["VASP strained the relaxed crystal, in vdW-DF-cx."], "in_general": "The cell is strained slightly along each independent direction, its atoms are relaxed, and the elastic constants are read from the stresses, in the ground state's own method and magnetic order. The moduli are Hill's means for a dense polycrystal at 0 K. They say how a perfect crystal gives at first, and nothing of when it yields or breaks. Our DFT code, VASP or ABINIT gives the forces and stresses, and our own scripts fit the constants to them. Outside our DFT code they also relax the atoms, and they correct VASP's stress for its cutoff.", "caveats": ["The ground state's runs didn't search the filling of the open d or f shell, so a state of lower energy, perhaps with a gap, may have been missed."]}, "notes": ["VASP strained the relaxed crystal, in vdW-DF-cx."], "values": {"bulk_modulus_in_GPa": null, "shear_modulus_in_GPa": null, "Young's_modulus_in_GPa": null}, "structure": {"cell": {"a": 11.827, "b": 3.669, "c": 10.075, "beta": 100.71}, "sites": [["V", "4i", 0.089, 0, 0.6354], ["V", "4i", 0.1475, 0, -0.0032], ["V", "4i", 0.2102, 0, 0.3632], ["O", "2a", 0, 0, 0], ["O", "4i", 0.0645, 0, 0.4086], ["O", "4i", 0.1148, 0, 0.8039], ["O", "4i", 0.1775, 0, 0.1975], ["O", "4i", 0.2541, 0, 0.5946], ["O", "4i", 0.3205, 0, 0.9991], ["O", "4i", 0.38, 0, 0.3871]], "relaxed_in": "vdW-DF-cx", "starting_structure": "a measured one from the Crystallography Open Database"}, "notes_on_the_results": {"notes": ["Stiffness: no result. A strained cell's calculation didn't finish."]}, "run_times": {"this_calculation": ["The learned potential PET-OMat, finite-difference Hessian to precondition DFT's relaxation, 3 runs (19 atoms): 9 to 10 s each on 4 vCPUs (Intel Xeon), summing to 28 s.", "VASP, vdW-DF-cx relaxation in a fixed cell for the elastic constants, 2 runs (19 atoms, 1,350 k-points, spin-polarised): 5.3 h (6 steps) and 5.9 h (7 steps) on 32 vCPUs (AMD EPYC).", "VASP, vdW-DF-cx relaxation in a fixed cell for the elastic constants, unfinished (19 atoms, 1,350 k-points, spin-polarised): 11 h on 32 vCPUs (Intel Xeon).", "Together these used 712 vCPU-hours."]}}